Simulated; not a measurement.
{"formula": "NaVO2F2", "space_group": "P2_1", "property": "elastic stiffness", "method": {"name": "r²SCAN, from the stresses under strains of about 1% with the atoms relaxed, at 0 K", "program": "dft", "known_error": "In our tests of r²SCAN on semiconductors and insulators without moments, the bulk modulus was typically 6% from the measured one (167 crystals), and the shear modulus 4%, mostly too high (57)."}, "notes": ["The constants are the independent ones, in Voigt's notation, with x along a and y in the plane of a and b.", "The first three moduli are a polycrystal's, as Hill's means of Reuss's and Voigt's bounds, and they give the sound speeds and the Debye temperature. The hydrostatic bulk modulus is a single crystal's, in the limit of zero pressure. The minimum conductivity is Cahill's estimate of what vibrations alone would carry in the same solid fully disordered, at high temperature, and isn't the crystal's.", "An elastically stable crystal can still have unstable vibrations.", "The remaining notes are on the crystal's structure and ground state.", "In a chromate or an alkali metal's vanadate, the gap in r²SCAN can be too wide, as four were by 15 to 23% in our tests."], "caution": "Some of these results are doubtful; see the notes after them.", "structure": {"cell": {"a": 6.38, "b": 3.532, "c": 7.151, "beta": 109.55}, "sites": [["Na", "2a", 0.1294, 0, 0.2143], ["V", "2a", 0.3638, 0.0394, 0.7854], ["O", "2a", 0.2162, 0.0427, 0.5582], ["O", "2a", 0.4065, 0.5116, 0.8598], ["F", "2a", 0.1237, 0.9988, 0.8873], ["F", "2a", 0.3587, 0.4985, 0.2423]], "relaxed_in": "r²SCAN", "starting_structure": "a measured one from the Crystallography Open Database"}, "values": {"bulk_modulus_GPa": 49.5, "shear_modulus_GPa": 22.3, "young_modulus_GPa": 58.2, "poisson_ratio": 0.3, "elastically_stable": true, "elastic_constants_GPa": {"C11": 86.4, "C12": 43.8, "C13": 14.8, "C22": 120, "C23": 29.0, "C33": 82.4, "C44": 9.4, "C55": 12.4, "C66": 48.8, "C15": 5.4, "C25": 4.2, "C35": -10.1, "C46": 1.4}, "density_g_per_cm3": 3.15, "hydrostatic_bulk_modulus_GPa": 47.4, "bulk_modulus_bounds_GPa": [47.4, 51.6], "shear_modulus_bounds_GPa": [17.1, 27.5], "universal_anisotropy_index": 3.1, "bulk_over_shear_modulus": 2.22, "young_moduli_along_x_y_z_GPa": [68.3, 90.1, 64.4], "linear_compressibilities_along_x_y_z_per_TPa": [8.2, 2.75, 10.2], "longitudinal_sound_speed_km_per_s": 5.02, "transverse_sound_speed_km_per_s": 2.66, "mean_sound_speed_km_per_s": 2.98, "debye_temperature_K": 380, "minimum_lattice_thermal_conductivity_W_per_m_K": 1.1}, "ground_state": {"method": "r²SCAN", "program": "dft", "energy_above_hull_meV_per_atom": 0, "magnetic_order": "none"}, "notes_on_the_results": {"notes": ["The crystal is so anisotropic that its polycrystal's shear modulus, and what follows from that, is only a rough guide."]}, "run_times": {"this_property": ["r²SCAN relaxation in a fixed cell for the elastic constants, 9 runs (12 atoms, 120 k-points): from 8 s (1 step) to 26 s (6 steps) on 16 vCPUs (AMD EPYC), summing to 2.9 min."]}}